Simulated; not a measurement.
{"formula": "Bi2MgS4", "space_group": "R-3m", "property": "band gap under pressure", "method": {"name": "r²SCAN+rVV10, from cells of slightly less and more volume with the shape and atoms relaxed, at 0 K", "program": "dft", "known_error": "In our tests of r²SCAN on nine mostly stiff crystals without moments, the gap's dE/d ln V was on average 1.0 eV from the measured one and its dE/dP 7 meV per GPa, though a soft crystal's error per GPa can be many times that."}, "notes": ["Its molecules, chains or layers are only weakly bound to one another, so the modulus, and any slope per GPa, is rough.", "The slopes leave out spin–orbit coupling, which can change them.", "The remaining notes are on the crystal's structure and ground state.", "Without spin–orbit coupling, the gap in r²SCAN+rVV10 of a compound of Pb, Bi or Po can be far wider than the real one, as it is in PbTe and Bi₂Te₃.", "With spin–orbit coupling a gap in r²SCAN+rVV10 is usually too narrow, so it needn't be nearer the real one than the gap without."], "caution": "The crystal's structure or ground state is in some doubt; see the notes after the results.", "values": {"gap_slope_with_pressure_meV_per_GPa": -117, "gap_slope_with_log_volume_eV": 4.18, "least_direct_gap_slope_with_log_volume_eV": 4.18, "hydrostatic_bulk_modulus_GPa": 35.7}, "structure": {"cell": {"a": 3.925, "c": 37.413}, "sites": [["Mg", "3a", 0, 0, 0], ["Bi", "6c", 0, 0, 0.4225], ["S", "6c", 0, 0, 0.1285], ["S", "6c", 0, 0, 0.2963]], "relaxed_in": "r²SCAN+rVV10", "starting_structure": "a guess, made by putting other elements into a structure that a learned potential had relaxed, and scaling its cell"}, "ground_state": {"method": "r²SCAN+rVV10", "program": "dft", "energy_above_hull_meV_per_atom": 48, "band_gap_eV": 1.5, "band_gap_with_spin_orbit_eV": 0.83, "magnetic_order": "none"}, "notes_on_the_results": {"notes": ["With 2% less and more volume (steps of 0.02 in ln V), and the shape and atoms relaxed, the pressure changes by +0.81 and −0.62 GPa, which is a bulk modulus of 35.7 GPa. Each 1% of volume changes a by 0.16% and c by 0.67%.", "The r²SCAN+rVV10 gap changes by −86 meV when squeezed and by +81 meV when stretched, so dE/d ln V is 4.18 eV and dE/dP is −117.0 meV per GPa.", "The gap stays direct, so the least direct gap has nearly the same slope.", "The remaining notes are on the crystal's structure and ground state.", "Another structure of this formula, one from OQMD in space group C2/m, lies 48 meV per atom below the crystal."]}, "run_times": {"this_property": ["r²SCAN+rVV10 relaxation in a fixed cell, 7 runs (7 atoms, 256 k-points): from 4 s (1 step) to 9 s (4 steps) on 16 vCPUs, summing to 46 s.", "r²SCAN+rVV10 single point with band energies, 3 runs (7 atoms): from 6 s (64 k-points, bands at 20 k-points) to 14 s (100 k-points, bands at 20 k-points) on 4 vCPUs (Intel Xeon), summing to 27 s.", "Together these used 14 vCPU-minutes."]}}